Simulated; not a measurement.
{"formula": "CaCe(CO3)2F", "space_group": "C2/c", "property": "Bader charges", "method": {"name": "r²SCAN+U (U = 1 eV on Ce), with Bader's analysis of the density", "program": "our DFT code", "known_error": "In our tests on over 100 crystals, our DFT code's and VASP's mean charges of an element differed by 0.01 e in the median, and by about 0.3 e at most, in perchlorates, where our DFT code's match a calculation with all the electrons."}, "notes": ["A Bader charge is not an oxidation state: in a salt it's usually smaller, and in an alloy it also counts how the atoms share the space.", "Our own script averages the atoms' charges, and gives any maximum of the density on a bond between two like atoms of a non-metal or metalloid to those atoms.", "The remaining notes are on the crystal's structure and ground state.", "In our tests on UO₂, CeO₂ and CeF₃, the gap in r²SCAN+U was about 1 to 3 eV too narrow (against the measured gaps in Chen and Kaltsoyannis, J. Phys. Chem. C 126, 11426, 2022; Lukens et al., Chemical Science, 2023; and Itoh et al., Journal of Luminescence, 2009).", "r²SCAN+U can choose the wrong magnetic order, or give one to a crystal that really has none."], "caution": "The crystal's structure or ground state is in some doubt; see the notes after the results.", "values": {"mean_charges_e": {"Ca": 1.67, "Ce": 2.34, "C": 2.38, "O": -1.33, "F": -0.79}, "mean_basin_volumes_Å3": {"Ca": 12.1, "Ce": 16.3, "C": 3.0, "O": 14.5, "F": 12.0}}, "structure": {"cell": {"a": 12.341, "b": 7.113, "c": 18.692, "beta": 102.83}, "sites": [["Ca", "4c", 0.25, 0.25, 0], ["Ca", "8f", 0.0929, 0.2523, 0.4996], ["Ce", "4e", 0, 0.2438, 0.25], ["Ce", "8f", 0.1699, 0.2436, 0.7494], ["C", "8f", 0.0272, 0.1055, 0.886], ["C", "8f", 0.1003, 0.4027, 0.1134], ["C", "8f", 0.2068, 0.4601, 0.3815], ["O", "8f", 0.0101, 0.3219, 0.1204], ["O", "8f", 0.0565, 0.0546, 0.8271], ["O", "8f", 0.0621, 0.2023, 0.6188], ["O", "8f", 0.0846, 0.0623, 0.9502], ["O", "8f", 0.1154, 0.4285, 0.0479], ["O", "8f", 0.1722, 0.455, 0.1705], ["O", "8f", 0.1873, 0.3634, 0.322], ["O", "8f", 0.2005, 0.36, 0.878], ["O", "8f", 0.2328, 0.382, 0.4447], ["F", "4e", 0, 0.586, 0.25], ["F", "8f", 0.1574, 0.0856, 0.2222]], "relaxed_in": "r²SCAN+U (U = 1 eV on Ce)", "starting_structure": "a measured one from the Crystallography Open Database"}, "ground_state": {"method": "r²SCAN+U", "program": "our DFT code", "energy_above_hull_meV_per_atom": 0, "magnetic_order": "ferromagnetic", "kind_of_order_is_decided_in_this_method": false}, "notes_on_the_results": {"notes": ["The remaining notes are on the crystal's structure and ground state.", "The magnetic order is undecided, since the lowest states are too close to rank with confidence."]}, "run_times": {"this_property": ["Our DFT code, r²SCAN+U single point with Bader charges (66 atoms, 54 k-points, spin-polarised): 4.7 min on 16 vCPUs (AMD EPYC)."]}}